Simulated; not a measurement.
{"formula": "Ag2ZnSiS4", "space_group": "Pmn2_1", "property": "band gap", "method": {"name": "HSE06, without phonons or spin–orbit coupling, but for the values that name the coupling", "program": "dft", "known_error": "In our tests on 80 compounds of Cu or Ag, HSE06 missed the measured gap by 0.35 eV on average, and was usually too narrow."}, "structure": {"cell": {"a": 7.321, "b": 7.045, "c": 6.444}, "sites": [["Ag", "4b", 0.2395, 0.1662, 0], ["Zn", "2a", 0, 0.3614, 0.4809], ["Si", "2a", 0, 0.6637, 0.9849], ["S", "2a", 0, 0.3909, 0.8452], ["S", "2a", 0, 0.6522, 0.3152], ["S", "4b", 0.2387, 0.8196, 0.8904]], "relaxed_in": "r²SCAN", "starting_structure": "a calculated one from the Open Quantum Materials Database"}, "values": {"band_gap_eV": 2.54, "gap_type": "direct", "valence_top_at": "Γ", "conduction_bottom_at": "Γ", "least_direct_gap_eV": 2.54, "band_gap_with_spin_orbit_eV": 2.54}, "measured": ["Measured on Ag2ZnSiS4 (monoclinic, Pc): band gap 3.28 eV (direct).", "Measured on Ag2ZnSiS4 (Pc): optical gap 3.28 eV.", "Measured on Ag2S4SiZn (Pc): optical gap 3.28 eV (at an unstated temperature, by diffuse reflectance spectroscopy)."], "ground_state": {"method": "r²SCAN", "program": "dft", "energy_above_hull_meV_per_atom": 14, "band_gap_eV": 1.85, "magnetic_order": "none"}, "notes_on_the_results": {"notes": ["Spin–orbit coupling doesn't change the gap in r²SCAN on this structure, and so is taken not to change HSE06's.", "The remaining notes are on the crystal's structure and ground state.", "The crystal lies 14 meV per atom above another structure of this formula, one from the Materials Project in space group Pc."]}, "run_times": {"this_property": ["HSE06 single point (16 atoms, 36 k-points): 22 s on 16 vCPUs (AMD EPYC).", "r²SCAN+SOC single point with band energies (16 atoms, 36 k-points, with a search for the band edges over many further k-points): 57 s on 16 vCPUs (AMD EPYC).", "Together these used 21 vCPU-minutes.", "Of these, the runs added for a study of the band edges with spin–orbit coupling (methods run: r²SCAN+SOC) used 15 vCPU-minutes.", "A calculation may also rest on runs that weren't added for it."]}}